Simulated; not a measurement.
{"fragment": "EtCp", "formula": "C7H9", "abbreviations": {"EtCp": "ethylcyclopentadienyl, C7H9"}, "face": "Mo(110)", "about": "Part of a network of reactions for the thermal atomic layer deposition of Mo on itself. The slab was cut from the crystal at rev-vdW-DF2's lattice (a = 3.149 Å), and is 6.7 Å thick, with its lowest 50% of atoms held. In rev-vdW-DF2's tests of this slab with Cl, CO and an adatom, a finer k-mesh than the energies' moved an energy of adsorption by up to 0.03 eV (1.5%), a wider cell (where the site was the same) by 0.02 eV (0.8%), and more held layers by 0.02 eV (0.9%), where the percentages are of those energies' mean size. ", "method": "Plane-wave PAW DFT. rev-vdW-DF2 made the structures and vibrations, from starts that learned potentials proposed, and r²SCAN+rVV10, optB88-vdW and RPBE are single points on those structures. optB88-vdW is close kin to rev-vdW-DF2, so their agreement shows little, and RPBE has no dispersion, so it binds large fragments too weakly. A star marks what is adsorbed. Each fragment is alone in its cell on a clean face, where a film that grows is crowded and rough. Energies are electronic, with no zero-point energy unless they say so. The slab is Mo64, with its lowest 32 atoms held, in a cell of 1.12 nm² by 25 Å, with a dipole correction. Its k-mesh is 2×2 shifted for structures and 3×3 for energies, which are extrapolated from a Gaussian smearing of 0.2 eV. Each energy had a search for lower electronic states. rev-vdW-DF2's also tested for a magnet, and the other methods have spin only where it found one. Free molecules and solids were relaxed in rev-vdW-DF2 too, in cells and meshes of their own, and each method has one cutoff for them and the slab. Atoms count as bonded within 1.22 times the sum of their covalent radii plus 0.1 Å, and hollows of different stacking aren't told apart. Wavenumbers are with the slab held still, so by the reduced mass the stretch of a bond to one of its atoms is too low, by up to about half where that atom is much the lighter.", "search": "The learned potential PET-MAD relaxed 112 starts, which were made by docking it at random sites. It then tried 96 changes to the lowest. Another learned potential relaxed 144 more starts. DFT relaxed 5 of the proposed structures.", "known_errors": ["Against 9 binding energies of H, O and small molecules on Ru, Rh and Ir, derived from measurements, the mean absolute error was 0.33 eV (29% of the mean size) in rev-vdW-DF2, 0.49 (43%) in r²SCAN+rVV10, 0.33 (29%) in optB88-vdW and 0.29 (25%) in RPBE. In rev-vdW-DF2, all of them were too strong. RPBE's error is mostly that of NH₃ and two alkanes, which it binds too weakly or not at all. In rev-vdW-DF2, 7 differences between them of over 0.2 eV (0.61 on average) were 25% off, and 100% had the right sign. So rev-vdW-DF2 missed our pass mark (0.2 eV and 25%, with differences under 50% off and 85% right in sign). Trends between faces are barely tested. No measured case had a halogen, a precursor or a large ligand, or was on Mo or a compound.", "A random 75 early fragments were searched again, about three times as hard and from another seed. In rev-vdW-DF2 that found a state over 0.1 eV lower (3% of a mean formation energy) in 6 of them, by at most 0.8 eV. The larger ones among them had had about 50 to 65 starts on PET-MAD, where later ones have 112."], "first_starts_that_became_something_else_on_PET-MAD": {"cyclo[C(CH2CH3)CCCHCH]* + 2 H*": 5, "cyclo[C(CH2CH3)CCHCHCH]* + H*": 1, "cyclo[C(CH2CH3)CHCCCH]* + 2 H*": 1}, "formation_energy_eV": {"reaction": "7 CH4(g) → (EtCp)* + 9.5 H2(g)", "rev-vdW-DF2": 4.51, "r²SCAN+rVV10": 5.2, "optB88-vdW": 4.62, "RPBE": 6.9, "range": "2.39 eV, 45% of their mean size (0.69 eV without RPBE)", "signs": "agree"}, "in_rev-vdW-DF2": {"bonded": "C to 1 Mo; C to 2 Mo (×4)", "bonds_to_the_slab_Å": {"C8–Mo(s)": [2.23], "C9–Mo(s)": [2.38, 2.5], "C11–Mo(s)": [2.33, 2.51], "C13–Mo(s)": [2.33, 2.51], "C15–Mo(s)": [2.39, 2.5]}, "own_bonds_Å": {"C1–C5": 1.54, "C5–C8": 1.51, "C8–C9": 1.45, "C9–C11": 1.49, "C11–C13": 1.5, "C8–C15": 1.45, "C13–C15": 1.49}, "bader_charge_e": -0.98, "bader_charges_e": {"C1": 0.03, "C5": 0.07, "C8": -0.15, "C9": -0.26, "C11": -0.27, "C13": -0.27, "C15": -0.26}, "work_function_eV": {"clean": 4.84, "with_it": 4.06}, "d_band_centre_of_the_bonded_atoms_when_clean_eV": -0.21, "largest_move_of_a_slab_atom_Å": 0.12, "wavenumbers_cm-1": "49 77 103 139 145 206 207 285 294 351 377 547 569 601 704 744 765 768 795 873 875 892 917 939 989 1019 1029 1128 1180 1201 1224 1238 1281 1299 1349 1362 1417 1442 1450 2900 2933 2943 3010 3014 3017 3018 3034 3044", "poses_and_their_eV_above_it_on_the_structures_mesh": [["C to 1 Mo; C to 2 Mo (×4)", 0.0], ["C to 1 Mo (×2); C to 2 Mo (×2); C to 3 Mo", 0.14], ["C to 1 Mo (×3); C to 2 Mo; C to 3 Mo", 0.14]], "structure_Å": "C1 0.00 0.00 4.69; H2 -1.07 0.03 4.96; H3 0.53 0.75 5.30; H4 0.39 -0.99 4.96; C5 0.20 0.28 3.20; H6 -0.16 1.29 2.95; H7 1.28 0.28 2.95; C8 -0.51 -0.73 2.33; C9 -1.95 -0.75 2.13; H10 -2.56 0.05 2.55; C11 -2.43 -2.15 2.03; H12 -3.29 -2.47 2.64; C13 -1.20 -3.02 2.03; H14 -1.21 -3.93 2.64; C15 -0.04 -2.09 2.13; H16 0.92 -2.40 2.55; Mo(s) -0.47 -0.68 0.11; Mo(s) -3.22 -0.75 0.11; Mo(s) -2.31 -3.29 0.00; Mo(s) 0.38 -3.30 0.11"}, "run_times": ["a search for a fragment's poses with the learned potential PET-MAD (80 atoms): 441 s on 16 vCPUs (AMD EPYC).", "relaxations with a learned potential, and not DFT (80 atoms): 23 s on one shared H100.", "rev-vdW-DF2 relaxation of a slab, 6 runs (64 to 80 atoms): 29 to 201 s each on 16 vCPUs (AMD EPYC).", "rev-vdW-DF2 single point on a slab, with a search for lower electronic states, 3 runs (64 to 80 atoms): 20 to 281 s each on 16 vCPUs (AMD EPYC).", "r²SCAN+rVV10 single point on a slab, with a search for lower electronic states, 2 runs (64 to 80 atoms): 154 to 166 s each on 16 vCPUs (AMD EPYC).", "optB88-vdW single point on a slab, with a search for lower electronic states, 2 runs (64 to 80 atoms): 41 to 60 s each on 16 vCPUs (AMD EPYC).", "RPBE single point on a slab, with a search for lower electronic states, 2 runs (64 to 80 atoms): 45 to 153 s each on 16 vCPUs (AMD EPYC, Intel Xeon).", "rev-vdW-DF2 force constants of an adsorbate by finite differences in the DFT code, 3 runs (80 atoms): 914 to 990 s each on 16 vCPUs (AMD EPYC, Intel Xeon)."]}